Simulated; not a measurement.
{"formula": "CoCr2Ti3(PO4)6", "space_group": "P1", "property": "electric field gradients and quadrupole couplings", "method": {"name": "r²SCAN+U (U = 2.3 eV on Co, 1 eV on Cr and 1.4 eV on Ti)", "program": "dft", "known_error": "In our tests on 74 crystals, none a known magnet or with a U, 83 quadrupole couplings lay typically 10% from the measured ones, but small ones can be far off, and in four salts with nearly degenerate d orbitals Fe's Mössbauer splittings were mostly 1.6 to 3 times too large."}, "notes": ["The gradients are for atoms at rest. Vzz is the tensor's principal value of largest size. A coupling is the size of eQVzz/h, for the isotope's tabulated quadrupole moment Q (Stone, IAEA, INDC(NDS)-0833, 2021). A site's number counts its element's sites in the structure's order.", "The gradients are those of the magnetic state, whose order, uneven filling of the orbitals or slight distortion can give a site a gradient or an asymmetry that the structure's symmetry forbids. Where it makes a site's atoms differ, the largest is given. An NQR line leaves out the hyperfine field of that order, which would split it.", "The remaining notes are on the crystal's structure and ground state.", "In our tests on oxides, the gap in r²SCAN with a U missed measured ones by 0.5 eV on average, and was about as often too wide as too narrow.", "r²SCAN+U can choose the wrong magnetic order, or give one to a crystal that really has none.", "With a U, an order of the d orbitals can distort a crystal far more than it really does."], "caution": "Some of these results are doubtful; see the notes after them.", "values": {"sites": {"Co": {"Vzz_1e21_V_per_m2": 9.59, "asymmetry": 0.28, "Vzz_axis": "at 51° to its shortest bond (to O)", "isotope": "59Co", "quadrupole_coupling_size_MHz": 97.4, "highest_NQR_line_MHz": 20.7}, "Cr1": {"Vzz_1e21_V_per_m2": -8.45, "asymmetry": 0.44, "isotope": "53Cr", "quadrupole_coupling_size_MHz": 30.6, "highest_NQR_line_MHz": 15.8}, "Cr2": {"Vzz_1e21_V_per_m2": -7.96, "asymmetry": 0.6, "isotope": "53Cr", "quadrupole_coupling_size_MHz": 28.9, "highest_NQR_line_MHz": 15.3}, "Ti1": {"Vzz_1e21_V_per_m2": -3.35, "asymmetry": 0.53, "isotope": "49Ti", "quadrupole_coupling_size_MHz": 20.0, "highest_NQR_line_MHz": 4.17}, "Ti2": {"Vzz_1e21_V_per_m2": -3.15, "asymmetry": 0.53, "isotope": "49Ti", "quadrupole_coupling_size_MHz": 18.8, "highest_NQR_line_MHz": 3.91}, "Ti3": {"Vzz_1e21_V_per_m2": -2.86, "asymmetry": 0.55, "isotope": "49Ti", "quadrupole_coupling_size_MHz": 17.1, "highest_NQR_line_MHz": 3.54}, "P1": {"Vzz_1e21_V_per_m2": -3.52, "asymmetry": 0.38}, "P2": {"Vzz_1e21_V_per_m2": -2.14, "asymmetry": 0.73}, "P3": {"Vzz_1e21_V_per_m2": -3.41, "asymmetry": 0.24}, "P4": {"Vzz_1e21_V_per_m2": 1.92, "asymmetry": 0.98}, "P5": {"Vzz_1e21_V_per_m2": -3.1, "asymmetry": 0.37}, "P6": {"Vzz_1e21_V_per_m2": -3.72, "asymmetry": 0.06}, "O1": {"Vzz_1e21_V_per_m2": 9.63, "asymmetry": 0.08, "isotope": "17O", "quadrupole_coupling_size_MHz": 5.96, "highest_NQR_line_MHz": 1.79}, "O2": {"Vzz_1e21_V_per_m2": 9.31, "asymmetry": 0.13, "isotope": "17O", "quadrupole_coupling_size_MHz": 5.77, "highest_NQR_line_MHz": 1.72}, "O3": {"Vzz_1e21_V_per_m2": 9.41, "asymmetry": 0.35, "isotope": "17O", "quadrupole_coupling_size_MHz": 5.82, "highest_NQR_line_MHz": 1.71}, "O4": {"Vzz_1e21_V_per_m2": 9.92, "asymmetry": 0.46, "isotope": "17O", "quadrupole_coupling_size_MHz": 6.14, "highest_NQR_line_MHz": 1.77}, "O5": {"Vzz_1e21_V_per_m2": 9.51, "asymmetry": 0.79, "isotope": "17O", "quadrupole_coupling_size_MHz": 5.89, "highest_NQR_line_MHz": 1.61}, "O6": {"Vzz_1e21_V_per_m2": 9.36, "asymmetry": 0.76, "isotope": "17O", "quadrupole_coupling_size_MHz": 5.79, "highest_NQR_line_MHz": 1.6}, "O7": {"Vzz_1e21_V_per_m2": 9.65, "asymmetry": 0.64, "isotope": "17O", "quadrupole_coupling_size_MHz": 5.97, "highest_NQR_line_MHz": 1.68}, "O8": {"Vzz_1e21_V_per_m2": 9.82, "asymmetry": 0.48, "isotope": "17O", "quadrupole_coupling_size_MHz": 6.08, "highest_NQR_line_MHz": 1.75}, "O9": {"Vzz_1e21_V_per_m2": 9.5, "asymmetry": 0.71, "isotope": "17O", "quadrupole_coupling_size_MHz": 5.88, "highest_NQR_line_MHz": 1.63}, "O10": {"Vzz_1e21_V_per_m2": 9.35, "asymmetry": 0.48, "isotope": "17O", "quadrupole_coupling_size_MHz": 5.79, "highest_NQR_line_MHz": 1.67}, "O11": {"Vzz_1e21_V_per_m2": 9.76, "asymmetry": 0.09, "isotope": "17O", "quadrupole_coupling_size_MHz": 6.04, "highest_NQR_line_MHz": 1.81}, "O12": {"Vzz_1e21_V_per_m2": 9.92, "asymmetry": 0.06, "isotope": "17O", "quadrupole_coupling_size_MHz": 6.14, "highest_NQR_line_MHz": 1.84}, "O13": {"Vzz_1e21_V_per_m2": 9.48, "asymmetry": 0.82, "isotope": "17O", "quadrupole_coupling_size_MHz": 5.87, "highest_NQR_line_MHz": 1.6}, "O14": {"Vzz_1e21_V_per_m2": 9.3, "asymmetry": 0.41, "isotope": "17O", "quadrupole_coupling_size_MHz": 5.76, "highest_NQR_line_MHz": 1.67}, "O15": {"Vzz_1e21_V_per_m2": 10.1, "asymmetry": 0.21, "isotope": "17O", "quadrupole_coupling_size_MHz": 6.26, "highest_NQR_line_MHz": 1.86}, "O16": {"Vzz_1e21_V_per_m2": 9.71, "asymmetry": 0.02, "isotope": "17O", "quadrupole_coupling_size_MHz": 6.01, "highest_NQR_line_MHz": 1.8}, "O17": {"Vzz_1e21_V_per_m2": 9.01, "asymmetry": 0.18, "isotope": "17O", "quadrupole_coupling_size_MHz": 5.57, "highest_NQR_line_MHz": 1.66}, "O18": {"Vzz_1e21_V_per_m2": 9.64, "asymmetry": 0.17, "isotope": "17O", "quadrupole_coupling_size_MHz": 5.97, "highest_NQR_line_MHz": 1.78}, "O19": {"Vzz_1e21_V_per_m2": 9.97, "asymmetry": 0.08, "isotope": "17O", "quadrupole_coupling_size_MHz": 6.17, "highest_NQR_line_MHz": 1.85}, "O20": {"Vzz_1e21_V_per_m2": 9.93, "asymmetry": 0.14, "isotope": "17O", "quadrupole_coupling_size_MHz": 6.15, "highest_NQR_line_MHz": 1.84}, "O21": {"Vzz_1e21_V_per_m2": 9.37, "asymmetry": 0.08, "isotope": "17O", "quadrupole_coupling_size_MHz": 5.8, "highest_NQR_line_MHz": 1.74}, "O22": {"Vzz_1e21_V_per_m2": 8.88, "asymmetry": 0.16, "isotope": "17O", "quadrupole_coupling_size_MHz": 5.5, "highest_NQR_line_MHz": 1.64}, "O23": {"Vzz_1e21_V_per_m2": 9.38, "asymmetry": 0.37, "isotope": "17O", "quadrupole_coupling_size_MHz": 5.81, "highest_NQR_line_MHz": 1.7}, "O24": {"Vzz_1e21_V_per_m2": 9.56, "asymmetry": 0.69, "isotope": "17O", "quadrupole_coupling_size_MHz": 5.92, "highest_NQR_line_MHz": 1.65}}}, "structure": {"cell": {"a": 8.443, "b": 8.448, "c": 8.578, "alpha": 91.7, "beta": 118.22, "gamma": 119.2}, "sites": [["Co", "1a", 0, 0, 0], ["Cr", "1a", 0.2796, 0.86, 0.1354], ["Cr", "1a", 0.2815, 0.3607, 0.6402], ["Ti", "1a", 0.5753, 0.7194, 0.286], ["Ti", "1a", 0.5804, 0.216, 0.7891], ["Ti", "1a", 0.993, 0.5057, 0.4935], ["P", "1a", 0.0803, 0.4114, 0.1771], ["P", "1a", 0.0811, 0.906, 0.3957], ["P", "1a", 0.4945, 0.813, 0.8916], ["P", "1a", 0.4981, 0.3115, 0.1043], ["P", "1a", 0.7689, 0.6048, 0.6753], ["P", "1a", 0.8038, 0.1118, 0.6053], ["O", "1a", 0.0972, 0.7533, 0.4806], ["O", "1a", 0.1101, 0.2555, 0.1523], ["O", "1a", 0.11, 0.4502, 0.3688], ["O", "1a", 0.115, 0.8999, 0.2376], ["O", "1a", 0.2551, 0.1044, 0.5557], ["O", "1a", 0.2555, 0.6092, 0.1872], ["O", "1a", 0.3009, 0.6163, 0.7283], ["O", "1a", 0.335, 0.1209, 0.1026], ["O", "1a", 0.4627, 0.8123, 0.0563], ["O", "1a", 0.468, 0.2913, 0.9119], ["O", "1a", 0.4783, 0.4776, 0.1446], ["O", "1a", 0.4824, 0.9786, 0.827], ["O", "1a", 0.5896, 0.4448, 0.6965], ["O", "1a", 0.6212, 0.9462, 0.4141], ["O", "1a", 0.6502, 0.6624, 0.5128], ["O", "1a", 0.6804, 0.1757, 0.6477], ["O", "1a", 0.7014, 0.8352, 0.9469], ["O", "1a", 0.728, 0.3704, 0.2571], ["O", "1a", 0.8555, 0.8635, 0.3279], ["O", "1a", 0.8579, 0.3655, 0.0139], ["O", "1a", 0.8637, 0.5192, 0.6151], ["O", "1a", 0.9319, 0.0641, 0.7598], ["O", "1a", 0.9557, 0.7648, 0.8602], ["O", "1a", 0.9659, 0.272, 0.5666]], "relaxed_in": "r²SCAN+U (U = 2.3 eV on Co, 1 eV on Cr and 1.4 eV on Ti)", "starting_structure": "a calculated one from the Materials Project"}, "ground_state": {"method": "r²SCAN+U", "program": "dft", "energy_above_hull_meV_per_atom": 51, "magnetic_order": "ferromagnetic", "kind_of_order_is_decided_in_this_method": false}, "notes_on_the_results": {"notes": ["By Löwdin's projections, Co's d orbitals hold 7.19 electrons, and dxy + dx²−y² − (dxz + dyz)/2 − dz² is +0.37, with z along the axis of Vzz. These counts move charge from anions to cations, so they compare only between sites with like neighbours, and to about 0.03 electron. A positive imbalance makes Vzz more positive, but uneven p orbitals, which aren't counted, often outweigh it.", "Where the asymmetry is near 1, Vzz's sign and axis say little.", "The remaining notes are on the crystal's structure and ground state.", "The crystal's relaxation began in space group R3 with 36 atoms in the primitive cell, and didn't keep that symmetry.", "The lowest calculated mixture of competing phases rests on the fitted energy of Co, with which that metal's compounds are usually off by 0.1 eV for each of its atoms, and seldom by over 0.3. Alloys and other metal-rich compounds of Co are left out in r²SCAN+U, and one of them might lower the mixture.", "The magnetic order is undecided, since the lowest states are too close to rank with confidence.", "The electrons with a U may settle in several states, and this is the lowest that a search found in this cell."]}, "run_times": {"this_property": ["r²SCAN+U single point with electric field gradients (36 atoms, 120 k-points, spin-polarised): 3.5 min on 16 vCPUs (AMD EPYC).", "r²SCAN+U single point (36 atoms, 120 k-points, spin-polarised): 2.6 min on 16 vCPUs (AMD EPYC).", "Together these used 96 vCPU-minutes."]}}